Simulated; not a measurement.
{"formula": "YAu", "space_group": "Pm-3m", "property": "relaxed structure and ground state", "method": {"name": "r²SCAN0", "program": "dft", "in_general": "The crystal is relaxed with density functional theory in a plane-wave PAW code, using r²SCAN0, a hybrid of r²SCAN with a quarter of exact exchange, with spin. DFT starts from a learned potential's guess (PET-MAD or PET-OMat) where that lies near the starting structure, and from the starting structure too where the guess goes far. A few collinear magnetic orders are tried wherever a moment survives, and the relaxation keeps the starting symmetry unless such an order lowers it. All this is at 0 K, for perfectly ordered crystals, without zero-point energy, spin–orbit coupling, a Hubbard U or long-range dispersion forces. Here r²SCAN relaxes each crystal first and searches its magnetic orders. r²SCAN0 then relaxes it again on a coarser k-mesh, and its energy is corrected to the usual mesh by the change that r²SCAN shows between the two. In HSE06, where we tested it, that leaves an error of about 2 meV per atom in an insulator, and up to 20 in a metal. Where both functionals give a crystal no moments and a gap of over 0.15 eV, and r²SCAN shows that the coarser mesh displaces its structure, that is corrected in the same way."}, "notes": ["r²SCAN0 began from r²SCAN's result, and ran on a coarser k-mesh. Its energy is corrected to the usual mesh by the change that r²SCAN shows between the two, which in a metal leaves it uncertain by 5 to 20 meV per atom."], "values": {"volume_Å3_per_atom": 22.95, "density_g_per_cm3": 10.34, "formation_energy_eV_per_atom": -0.907, "band_gap_eV": 0.0, "magnetic_order": "none"}, "structure": {"cell": {"a": 3.581}, "sites": [["Y", "1a", 0, 0, 0], ["Au", "1b", 0.5, 0.5, 0.5]], "relaxed_in": "r²SCAN0", "starting_structure": "a measured one from the Crystallography Open Database", "before_relaxation": {"space_group": "Pm-3m", "cell": {"a": 3.559}, "sites": [["Y", "1a", 0, 0, 0], ["Au", "1b", 0.5, 0.5, 0.5]]}}, "measured": ["Measured at an unlisted temperature: a = 3.559 Å (Chao et al., Journal of Applied Physics, 1963; COD 1510318). The relaxed volume is 1.9% larger."], "notes_on_the_results": {"notes": ["Relaxed YAu: space group Pm-3m, 2 atoms in the primitive cell, 22.95 Å³ per atom, 10.34 g/cm³", "Neighbours: Y has 8 Au at 3.10 Å and 6 Y at 3.58 Å. Au has 8 Y at 3.10 Å and 6 Au at 3.58 Å.", "Formation energy: −0.907 eV per atom, from hcp Y (space group P6_3/mmc, antiferromagnetic in the lowest state that our search found in r²SCAN0, unlike the real metal) and fcc Au (space group Fm-3m).", "Magnetism: no moments. No lower state with moments came from a search in r²SCAN.", "r²SCAN had relaxed the crystal to 23.04 Å³ per atom.", "Band gap (r²SCAN0): none, so it is a metal."]}, "run_times": {"this_calculation": ["r²SCAN single point, 12 runs: from 1 s (2 atoms, 1,372 k-points, light settings) to 9 s (4 atoms, 864 k-points, spin-polarised, light settings) on 4 vCPUs, summing to 41 s.", "r²SCAN relaxation, 2 runs (2 atoms, 4 steps): 5 s (2,048 k-points) and 8 s (4,394 k-points) on 4 vCPUs (AMD EPYC).", "r²SCAN0 relaxation (2 atoms, 11×11×11 k-mesh, 4 steps): 2.0 min on 16 vCPUs (Intel Xeon).", "Together these used 36 vCPU-minutes."]}}